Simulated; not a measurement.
{"property": "how strain changes a hop's barrier", "host": "bixbyite Sc2O3", "formula": "Sc2O3", "defect": "Ca on a site of Sc paired with a vacancy of Sc", "symbol": "Ca_Sc–v_Sc", "method": "Plane-wave PAW DFT, in a supercell of 160 sites with one k-point away from Γ, Gaussian smearing of 0.01 eV and no symmetry, at 0 K and without vibrations, dispersion or spin–orbit coupling. The starts are the lowest form and the highest saddle of the lowest path for long-range travel that a search with elastic bands had found in r²SCAN, without strain and with an older build. That path keeps the vacancy within 4.8 Å of the guest. r²SCAN relaxed the atoms to 0.005 eV/Å without strain, and to 0.01 at each strain of the series. The saddle, to twice those forces, came from a minimum-mode search that tested its curvature and order once but not its ends, and was mostly followed by relaxations across that mode and our own Newton steps along it. HSE06 and PBEsol each moved the atoms again, without strain. Each method has its own lattice and elastic constants, and its cutoff's middle is 570 eV in r²SCAN, 510 eV in HSE06 and 510 eV in PBEsol. Each relaxed cell was searched for lower electronic states. A strained one starts from the unstrained structure and magnetic order, so another form may come lower under strain. Dipoles come from the stress less the perfect supercell's, averaged over the defect's own symmetry. Charged formation energies have Kumagai and Oba's correction, with r²SCAN's static permittivity and its slope in the strain. Their dipoles take the band edge's own slope, in place of the program's estimated offset. A barrier is a plain difference of energies.", "known_error": "This kind missed its check against measurements. The main methods missed five measured migration volumes, all small, by 93% of their mean size on average. Only one was in a host with a gap, germanium, where r²SCAN has the right sign but over twice the size. No saddle's anisotropy was checked. A migration volume can depend on the supercell's size, mostly in oxides and Ge. In r²SCAN a larger supercell changed 13 of 77 migration volumes by over 10% and 0.5 Å³, with a median of 19% among those. Ten of them were among the 32 in oxides, and two among the five in Ge.", "definitions": "Strain and stress are positive in tension. The conventional cell's a lies along x and its b in the plane of x and y, and tensors are listed as xx, yy, zz, yz, xz and xy. The elastic dipole is minus the formation energy's slope in the strain, with the atoms' chemical potentials fixed. The relaxation volume is that energy's slope in the pressure, where 1 Å³ is 6.24 meV/GPa. It's the crystal's change of volume at a fixed number of sites. An atom's listed neighbours are only its nearest, and may leave out bonds that are over about a tenth longer. So these volumes and the series leave out the new site that a vacancy's atom may take elsewhere, which its formation volume and enthalpy would include. A charged defect's values depend on where its electrons go, and have the Fermi level tied to the valence band's top unless they name the conduction band. Where a strain splits either edge, dipoles and slopes take its mean. The barrier is the saddle's energy over the lowest form's, which needn't lie beside it, and leaves out the defect's formation. The migration dipole is the saddle's less the mean over the lowest form's orientations, and a positive migration volume means that pressure raises the barrier. Under biaxial strain the crystal is a film on the named plane with a free face, and under uniaxial stress a bar along the named direction with free sides, both by linear elasticity. Slopes are for the printed orientation under each equivalent plane or direction. The series takes at each sign the one that lowers the energy most, as if the defect could turn, and does so for the form and the saddle separately, so it gives the easiest copy of this hop, which needn't be enough for long-range travel. The barrier's slopes hold only while a strain splits the lowest form's orientations by less than kT.", "notes": ["The guest and the vacancy have formal charges of one sign, so the pair may not stay together.", "Another saddle on the path lay within 0.15 eV of this one, and could become the highest under strain.", "Another form lay within 0.15 eV of the lowest, and could fall below it under strain.", "This charge needn't be the stable one at a given Fermi level."], "host_crystal": {"space_group": "Ia-3", "a_b_c_Å": {"r²SCAN": [9.834, 9.834, 9.834], "HSE06": [9.825, 9.825, 9.825], "PBEsol": [9.788, 9.788, 9.788]}, "volume_per_atom_Å3": {"r²SCAN": 11.89, "HSE06": 11.85, "PBEsol": 11.72}, "bulk_modulus_GPa": {"r²SCAN": 182, "HSE06": 182, "PBEsol": 179}, "elastic_constants_in_r²SCAN_GPa": {"C11": 288, "C12": 129, "C44": 93}, "band_gap_eV": {"r²SCAN": 4.44, "HSE06": 5.71, "PBEsol": 3.86}, "gap_under_pressure_meV_per_GPa": {"r²SCAN": 8.3, "HSE06": 8.1, "PBEsol": 6.1}}, "lowest_form": {"charge": -4, "net_spin_μB": 0, "structure_in_r²SCAN": {"point_group_within_0.1_Å": "1", "in_words": "One Ca has 6 O at 2.14 to 2.34 Å, and lies on a site of Sc, which in the perfect crystal has 6 neighbours at a mean 2.12 Å. A site of Sc, which in the perfect crystal has 6 neighbours at a mean 2.12 Å, is empty, with 6 O at 2.26 to 2.45 Å from its middle. The host's other largest moves are O by 0.34 Å and O by 0.31 Å.", "nearest_atoms_Å": ["Ca 1.21 -0.01 1.37", "O 0.22 1.21 -0.09", "O 2.41 -1.04 -0.17", "O -0.38 -1.38 2.28", "O 0.02 1.46 2.72", "O 2.87 1.36 2.25", "O 2.48 -1.49 2.65", "O -2.78 -1.11 -2.77", "O 0.20 -1.57 -2.49", "O -2.34 -1.41 0.21", "O -2.66 1.58 -0.23", "O -0.07 1.43 -3.00"]}, "Bader_charges_and_volumes_in_r²SCAN": "Ca +1.54 e and 11.1 Å³; the perfect host's O -1.40 e and 14.1 Å³; the perfect host's Sc +2.10 e and 8.6 Å³", "elastic_dipole_eV": {"r²SCAN": [22.3, 23.0, 21.9, -2.8, 1.7, -4.6], "HSE06": [23.5, 24.3, 23.0, -2.8, 1.6, -4.7], "PBEsol": [21.5, 22.2, 21.0, -2.6, 1.6, -4.4]}, "relaxation_volume_Å3": {"r²SCAN": 19.7, "HSE06": 20.7, "PBEsol": 19.3}, "relaxation_volume_with_the_Fermi_level_at_the_conduction_band_Å3": {"r²SCAN": 14.4, "HSE06": 15.5, "PBEsol": 15.4}}, "saddle": {"charge": -4, "net_spin_μB": 0, "structure_in_r²SCAN": {"point_group_within_0.1_Å": "1", "in_words": "One Ca has 6 O at 2.14 to 2.36 Å, and lies 0.18 Å from a site of Sc, which in the perfect crystal has 6 neighbours at a mean 2.12 Å. One Sc lies between the sites, with 1 O at 1.82 Å and 2 O at 1.98 to 2.08 Å. A site of Sc, which in the perfect crystal has 6 neighbours at a mean 2.12 Å, is empty, with 6 O at 2.18 to 2.43 Å from its middle. A site of Sc, which in the perfect crystal has 6 neighbours at a mean 2.12 Å, is empty, with 6 O at 2.11 to 2.33 Å from its middle. The host's other largest moves are O by 0.37 Å and O by 0.32 Å.", "nearest_atoms_Å": ["Ca -0.74 -1.27 -1.93", "Sc 0.01 0.74 1.09", "O 0.07 0.25 -0.66", "O -1.74 0.05 1.73", "O 0.54 2.40 2.22", "O 2.57 -0.02 1.84", "O 0.67 2.84 -0.57", "O 0.39 -2.90 -0.88", "O -2.32 2.85 1.84", "O 0.37 -2.08 1.91", "O -1.95 -2.54 -3.41", "O 0.65 -0.08 -3.31", "O -2.35 -2.20 -0.52", "O -2.25 2.50 -1.08", "O -2.20 0.29 -2.95", "O 2.91 0.42 -1.04", "O 3.35 -2.58 -0.63"]}, "Bader_charges_and_volumes_in_r²SCAN": "Ca +1.55 e and 11.1 Å³; Sc +2.03 e and 10.2 Å³", "elastic_dipole_eV": {"r²SCAN": [19.1, 23.8, 26.5, 1.8, -0.8, 6.4], "HSE06": [20.6, 25.2, 28.0, 1.4, -0.9, 6.6], "PBEsol": [18.7, 23.0, 25.3, 1.7, -0.7, 6.1]}, "relaxation_volume_Å3": {"r²SCAN": 20.3, "HSE06": 21.6, "PBEsol": 20.0}, "relaxation_volume_with_the_Fermi_level_at_the_conduction_band_Å3": {"r²SCAN": 15.0, "HSE06": 16.4, "PBEsol": 16.1}}, "hop": {"largest_moves_between_its_ends": "Sc by (1.2, -1.6, 0.7) Å", "barrier_eV": {"r²SCAN": 2.47, "HSE06": 2.53, "PBEsol": 2.37}, "migration_dipole_eV": {"r²SCAN": [-3.2, 1.5, 4.2, 1.8, -0.8, 6.4], "HSE06": [-2.9, 1.7, 4.5, 1.4, -0.9, 6.6], "PBEsol": [-2.8, 1.5, 3.8, 1.7, -0.7, 6.1]}, "migration_volume_Å3": {"r²SCAN": 0.7, "HSE06": 1.0, "PBEsol": 0.8}, "slopes_of_the_barrier": {"meV_per_%_of_biaxial_strain": {"(0 0 1)": {"r²SCAN": 54, "HSE06": 51, "PBEsol": 48}, "(0 1 0)": {"r²SCAN": 4, "HSE06": -1, "PBEsol": 3}, "(1 0 0)": {"r²SCAN": -86, "HSE06": -87, "PBEsol": -79}}, "meV_per_%_of_strain_under_uniaxial_stress": {"[1 1 0]": {"r²SCAN": -58, "HSE06": -63, "PBEsol": -58}, "[1 -1 0]": {"r²SCAN": 100, "HSE06": 101, "PBEsol": 94}, "[1 0 -1]": {"r²SCAN": -8, "HSE06": -12, "PBEsol": -8}, "[1 0 1]": {"r²SCAN": 11, "HSE06": 11, "PBEsol": 10}, "[0 1 -1]": {"r²SCAN": -11, "HSE06": -16, "PBEsol": -9}, "[0 1 1]": {"r²SCAN": -55, "HSE06": -50, "PBEsol": -51}}}, "classical_rates_with_an_assumed_prefactor_of_1e13_per_s": {"at_400_°C": {"log10_of_hops_per_s": {"r²SCAN": -5.5, "HSE06": -5.9, "PBEsol": -4.7}, "factor_at_1_GPa_of_pressure": {"r²SCAN": 0.92, "HSE06": 0.9, "PBEsol": 0.92}, "range_of_the_methods_in_decades": 1.2}}}, "agreement_of_the_methods": "Each of the defect's volumes and slopes has 3 methods. Of the 13 that aren't close to zero, they agree on every sign, and their range is a median 8% of the largest size.", "series_in_r²SCAN": {"hydrostatic_pressure": {"volume_change_%": [-1.5, 0.0, 1.5], "pressure_GPa": [2.83, 0.0, -2.64], "lowest_form": {"mean_distance_from_Ca_to_its_6_nearest_O_Å": [2.258, 2.27, 2.284], "mean_distance_from_an_empty_site_of_Sc_to_its_neighbours_Å": [2.357, 2.384, 2.413]}, "saddle": {"mean_distance_from_Ca_to_its_6_nearest_O_Å": [2.261, 2.276, 2.291], "mean_distance_from_an_empty_site_of_Sc_to_its_neighbours_less_any_that_has_left_its_site_Å": [2.258, 2.279, 2.299]}, "barrier_eV": [2.478, 2.469, 2.454]}, "biaxial_strain_on_(0 0 1)_unless_another_is_named": {"strain_%": [-2.0, -1.0, 0.0, 1.0, 2.0], "stress_GPa": [-6.42, -3.11, 0.0, 2.92, 5.64], "volume_change_per_unit_strain": 1.1, "lowest_form": {"plane": ["(0 1 0)", "(0 1 0)", null, "(0 0 1)", "(0 0 1)"], "mean_distance_from_Ca_to_its_6_nearest_O_Å": [2.255, 2.262, 2.27, 2.282, 2.293], "mean_distance_from_an_empty_site_of_Sc_to_its_neighbours_Å": [2.349, 2.367, 2.384, 2.407, 2.43]}, "saddle": {"plane": ["(0 0 1)", "(0 0 1)", null, "(1 0 0)", "(1 0 0)"], "mean_distance_from_Ca_to_its_6_nearest_O_Å": [2.256, 2.265, 2.276, 2.29, 2.305], "mean_distance_from_an_empty_site_of_Sc_to_its_neighbours_less_any_that_has_left_its_site_Å": [2.245, 2.261, 2.279, 2.292, 2.307]}, "barrier_eV": [2.345, 2.415, 2.469, 2.381, 2.264]}, "uniaxial_stress_along_[1 1 0]_unless_another_is_named": {"strain_%": [-1.0, 0.0, 1.0], "stress_GPa": [-2.34, 0.0, 2.25], "volume_change_per_unit_strain": 0.42, "lowest_form": {"direction": ["[1 1 0]", null, "[1 -1 0]"], "mean_distance_from_Ca_to_its_6_nearest_O_Å": [2.268, 2.27, 2.277], "mean_distance_from_an_empty_site_of_Sc_to_its_neighbours_Å": [2.378, 2.384, 2.394]}, "saddle": {"direction": ["[1 -1 0]", null, "[1 1 0]"], "mean_distance_from_Ca_to_its_6_nearest_O_Å": [2.273, 2.276, 2.282], "mean_distance_from_an_empty_site_of_Sc_to_its_neighbours_less_any_that_has_left_its_site_Å": [2.273, 2.279, 2.287]}, "barrier_eV": [2.425, 2.469, 2.466]}}, "run_times": ["r²SCAN relaxation and search for lower states of the perfect supercell, in the DFT code (160 atoms): 311 s on 8 vCPUs (AMD EPYC).", "r²SCAN relaxation and search for lower states, in the DFT code (159 atoms): 411 s on 8 vCPUs (AMD EPYC 9755).", "r²SCAN relaxations and searches for lower states under strain of the perfect supercell, in the DFT code, 6 runs (160 atoms): 551 to 1,122 s each on 8 vCPUs (AMD EPYC).", "r²SCAN relaxations and searches for lower states under strain, in the DFT code (159 atoms): 2,972 s on 8 vCPUs (AMD EPYC 9755).", "r²SCAN saddle search and search for lower states, in the DFT code (159 atoms): 1,233 s on 8 vCPUs (AMD EPYC 9755).", "r²SCAN saddle searches and searches for lower states under strain, in the DFT code (159 atoms): 3,176 s on 8 vCPUs (AMD EPYC 9755).", "HSE06 relaxation and search for lower states of the perfect supercell, in the DFT code (160 atoms): 33 s on one H200.", "HSE06 relaxation and search for lower states, in the DFT code (159 atoms): 36 s on one H100.", "HSE06 saddle search and search for lower states, in the DFT code (159 atoms): 39 s on one H100.", "PBEsol relaxation and search for lower states of the perfect supercell, in the DFT code (160 atoms): 114 s on 8 vCPUs (AMD EPYC).", "PBEsol relaxation and search for lower states, in the DFT code (159 atoms): 182 s on 8 vCPUs (AMD EPYC 9755).", "PBEsol saddle search and search for lower states, in the DFT code (159 atoms): 232 s on 8 vCPUs (AMD EPYC 9755)."]}